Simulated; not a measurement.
{"formula": "BaZn2H6", "space_group": "C2/m", "property": "band gap", "method": {"name": "HSE06, without phonons or spin–orbit coupling, but for the values that name the coupling", "program": "dft", "known_error": "In our tests on 150 semiconductors to which it gave 1 to 4 eV, HSE06 missed the measured gap by 0.3 eV on average, and was up to about 1 eV too narrow in ionic ones."}, "notes": ["HSE06's band edges were sought on its k-mesh, at points where the ground state's bands lie at or near their edges, and where its own levels pointed to a narrower gap. So a place that symmetry doesn't fix is usually taken from those bands, and is only rough.", "Coordinates of k are in the reciprocal axes of the conventional cell."], "structure": {"cell": {"a": 5.491, "b": 8.517, "c": 4.865, "beta": 98.6}, "sites": [["Ba", "2a", 0, 0, 0], ["Zn", "4h", 0, 0.3514, 0.5], ["H", "4i", 0.2893, 0, 0.5633], ["H", "8j", 0.1316, 0.2774, 0.7811]], "relaxed_in": "r²SCAN", "starting_structure": "a calculated one from the Alexandria database"}, "values": {"band_gap_eV": 3.16, "gap_type": "indirect", "valence_top_at": "near k = (0.6, 0, 0.29)", "conduction_bottom_at": "Γ", "least_direct_gap_eV": 4.02, "least_direct_gap_at": "Γ", "band_gap_with_spin_orbit_eV": 3.16}, "ground_state": {"method": "r²SCAN", "program": "dft", "energy_above_hull_meV_per_atom": 48, "band_gap_eV": 2.56, "magnetic_order": "none"}, "notes_on_the_results": {"notes": ["Spin–orbit coupling doesn't change the gap in r²SCAN on this structure, and so is taken not to change HSE06's."]}, "run_times": {"this_property": ["HSE06 single point with band energies (9 atoms, 90 k-points, bands at 2 k-points): 8 s on 16 vCPUs (AMD EPYC).", "r²SCAN+SOC single point with band energies (9 atoms, 96 k-points, with a search for the band edges over many further k-points): 14 s on 16 vCPUs (Intel Xeon).", "Together these used 5.9 vCPU-minutes.", "Of these, the runs added for a study of the band edges with spin–orbit coupling (methods run: r²SCAN+SOC) used 3.7 vCPU-minutes.", "A calculation may also rest on runs that weren't added for it."]}}